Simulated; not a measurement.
{"formula": "Ag7TaS6", "space_group": "Cm", "property": "spin–orbit splittings at the band edges", "method": {"name": "r²SCAN with spin–orbit coupling", "program": "dft", "known_error": "In our tests on 11 semiconductors with no atom heavier than tellurium, r²SCAN's split-off energies were typically 5% under the measured ones (in Carrier and Wei, arXiv:cond-mat/0403409), while its gaps are usually too narrow, and its spin splittings have had only one test against measurement (Sakano et al., arXiv:1205.3005)."}, "notes": ["The bands, and so the gap, were made self-consistent with spin–orbit coupling, with no atom moved.", "Coordinates of k are in the reciprocal axes of the conventional cell.", "The remaining notes are on the crystal's structure and ground state.", "r²SCAN puts Cu's and Ag's filled d levels too high, so such a compound's gap is typically 0.6 to 1.1 eV too narrow, and can close."], "structure": {"cell": {"a": 13.095, "b": 7.384, "c": 7.445, "beta": 123.95}, "sites": [["Ag", "2a", 0, 0, 0], ["Ag", "4b", 0.0056, 0.2128, 0.3476], ["Ag", "4b", 0.15, 0.229, 0.8119], ["Ag", "4b", 0.2907, 0.2917, 0.6239], ["Ta", "2a", 0.52, 0, 0.0675], ["S", "2a", 0.382, 0, 0.1656], ["S", "2a", 0.4154, 0, 0.699], ["S", "2a", 0.7799, 0, 0.8889], ["S", "2a", 0.9891, 0, 0.5936], ["S", "4b", 0.1535, 0.2569, 0.2059]], "relaxed_in": "r²SCAN", "starting_structure": "a calculated one from the Alexandria database"}, "values": {"r²SCAN_gap_without_the_coupling_eV": 1.05, "r²SCAN_gap_with_the_coupling_eV": 1.04, "valence_top_at": "near k = (0.02, 0.1, −0.5)", "conduction_bottom_at": "Γ", "valence_spin_splitting_meV": 23, "valence_spin_splitting_coefficient_α_eV_Å": 0.14, "conduction_spin_splitting_meV": 0, "conduction_spin_splitting_coefficient_α_eV_Å": 0.06}, "ground_state": {"method": "r²SCAN", "program": "dft", "energy_above_hull_meV_per_atom": 16, "magnetic_order": "none"}, "notes_on_the_results": {"notes": ["Without the coupling, neither edge is a threefold level that lies clear of the other bands, so no split-off energy is given.", "Spins at the valence edge: the band's two branches lie 23 meV apart. The edge lies 0.089 Å⁻¹ from the zone-boundary point k = (0, 0, 0.5), where time reversal makes them meet, and 6.4 meV higher than the band there. Near that point they part by 2αk, with a linear coefficient α of 0.14 eV Å along [0 1 0], 0.11 roughly along [2 0 3], and next to nothing at right angles to both. The spins mix Rashba's pattern with Dresselhaus's. Their component along any one axis makes up at most 59% of their squared length, with each direction of k weighted by its splitting squared. Rashba's pattern makes up 80% of the spins' squared length, with the same weights.", "Spins at the conduction edge: the band's two branches lie within 1 meV of each other. Near Γ they part by 2αk, with a linear coefficient α of 0.06 eV Å roughly across [1 0 1] and next to nothing along it. The spins turn the opposite way to k as k goes round the point, in Dresselhaus's pattern. Their component along any one axis makes up at most 55% of their squared length, with each direction of k weighted by its splitting squared. Rashba's pattern makes up 1% of the spins' squared length, with the same weights.", "The remaining notes are on the crystal's structure and ground state.", "The crystal's relaxation began in space group P1 with 14 atoms in the primitive cell, and ended within 0.03 Å of the higher symmetry of space group Cm.", "Another structure of this formula, one from the Materials Project in space group Pc, lies 8 meV per atom below the crystal."]}, "run_times": {"this_property": ["r²SCAN+SOC single point with band energies (14 atoms, 3×3×3 k-mesh, with a search for the band edges over many further k-points): 2.2 min on 16 vCPUs (Intel Xeon)."]}}